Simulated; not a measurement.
{"formula": "LaBr3", "space_group": "P6_3/m", "property": "spin–orbit splittings at the band edges", "method": {"name": "r²SCAN with spin–orbit coupling", "program": "our DFT code", "known_error": "In our tests on 11 semiconductors with no atom heavier than tellurium, r²SCAN's split-off energies were typically 5% under the measured ones (in Carrier and Wei, arXiv:cond-mat/0403409), while its gaps are usually too narrow, and its spin splittings have had only one test against measurement (Sakano et al., arXiv:1205.3005)."}, "notes": ["The bands, and so the gap, were made self-consistent with spin–orbit coupling, with no atom moved.", "The crystal has an inversion, which with time reversal keeps every level twofold, so no band's spins are split.", "Coordinates of k are in the reciprocal axes of the conventional cell.", "The remaining notes are on the crystal's structure and ground state.", "Only estimates put some other structures of this formula higher, so one may still be lower. They rest partly on a stored DFT result in VASP's r²SCAN+rVV10, shifted by a fit to the scale of our DFT code's r²SCAN+rVV10, and partly on a structure that a learned potential relaxed, and DFT didn't.", "The gap of a halide in r²SCAN+rVV10 is typically 25 to 35% too narrow, by our tests."], "structure": {"cell": {"a": 7.964, "c": 4.509}, "sites": [["La", "2c", "1/3", "2/3", 0.25], ["Br", "6h", 0.3841, 0.086, 0.25]], "relaxed_in": "r²SCAN+rVV10", "starting_structure": "a measured one from the Crystallography Open Database"}, "values": {"r²SCAN_gap_without_the_coupling_eV": 3.61, "r²SCAN_gap_with_the_coupling_eV": 3.39, "valence_top_at": "Γ", "conduction_bottom_at": "near k = (0, 0, 0.33)", "valence_spin_splitting_meV": 0, "valence_spin_splitting_coefficient_α_eV_Å": 0, "conduction_spin_splitting_meV": 0, "conduction_spin_splitting_coefficient_α_eV_Å": 0}, "measured": ["Measured: band gap 5.3 eV.", "Measured: optical gap 5.4 eV (10 K, synchrotron luminescence excitation spectra)."], "ground_state": {"method": "r²SCAN+rVV10", "program": "our DFT code", "energy_above_hull_meV_per_atom": 0, "magnetic_order": "none"}, "notes_on_the_results": {"notes": ["Without the coupling, the valence edge at Γ has three levels within 94 meV. With it, the second pair of levels there lies 47 meV lower than the first, and the third 625 meV lower. The closest fit to one threefold level has a split-off energy of 596 meV. That doesn't count as a value, since without the coupling another level lies 524 meV lower, and the coupling here may be strong enough to mingle the two.", "Without the coupling, the conduction edge isn't a threefold level that lies clear of the other bands, so it gets no split-off energy."]}, "run_times": {"this_property": ["Our DFT code, r²SCAN single point, 2 runs (8 atoms): 11 s (200 k-points) and 13 s (45 k-points) on 4 vCPUs (Intel Xeon).", "Our DFT code, r²SCAN single point with band energies, 2 runs (8 atoms, 45 k-points): 6 s (bands at 9 k-points) and 22 s (bands at 57 k-points) on 4 vCPUs (Intel Xeon).", "Our DFT code, r²SCAN+SOC single point with band energies (8 atoms, 45 k-points, with a search for the band edges over many further k-points): 5 s on 16 vCPUs (AMD EPYC).", "Together these used 4.8 vCPU-minutes."]}}